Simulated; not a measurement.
{"formula": "BaFe2As2", "space_group": "I4/mmm", "property": "magnetic moments under pressure", "method": {"name": "r²SCAN, from cells of slightly less and more volume with the shape and atoms relaxed, at 0 K", "program": "dft", "known_error": "In our tests of r²SCAN on three strongly magnetic metals, the net moment's fall with pressure was within 12% of the measured one in two of them, but three times too small in YFe₂, and in 29 crystals whose d ln m/d ln V was 1 or more, another meta-GGA found no magnetic order in half, and typically differed by a factor of two in the rest."}, "notes": ["The remaining notes are on the crystal's structure and ground state.", "In square sheets of Fe in tetrahedra, r²SCAN gives moments that are too large, and often a gap. Real crystals with such sheets are mostly metals, with smaller moments or, as in FeSe and LiFeAs, no magnetic order.", "r²SCAN can give a metal moments that are too large, or that the real one lacks, and can choose the wrong order."], "caution": "The crystal's structure or ground state is in some doubt; see the notes after the results.", "structure": {"cell": {"a": 4.039, "c": 13.194}, "sites": [["Ba", "2a", 0, 0, 0], ["Fe", "4d", 0, 0.5, 0.25], ["As", "4e", 0, 0, 0.3546]], "relaxed_in": "r²SCAN", "starting_structure": "a measured one from the Crystallography Open Database"}, "values": {"log_moment_slope_with_log_volume": 0.45, "hydrostatic_bulk_modulus_GPa": 59.3}, "measured": ["The measured bulk modulus is 65.7 GPa, at 300 K, by x-ray diffraction under pressure, on a powder (Mittal et al., arXiv:1007.2320, 2010).", "A bulk modulus that is fitted to volumes under pressure depends on how fast the fit lets it rise with pressure, and can be off by several per cent. At room temperature it also tends to lie below its value at 0 K.", "Measured: bulk modulus 65.7 GPa (tetragonal ThCr2Si2-type, 300 K, high-pressure synchrotron powder XRD)."], "ground_state": {"method": "r²SCAN", "program": "dft", "energy_above_hull_meV_per_atom": 0, "magnetic_order": "antiferromagnetic"}, "notes_on_the_results": {"notes": ["With 2% less and more volume (steps of 0.02 in ln V), and the shape and atoms relaxed, in the same magnetic order, the pressure changes by +1.23 and −1.14 GPa, which is a bulk modulus of 59.3 GPa. Each 1% of volume changes a by 0.30% and c by 0.39%.", "The integral of the spin density's size, which is 1.30 μB per atom, changes by −0.94% when squeezed and by +0.87% when stretched, so d ln m/d ln V is 0.45.", "The remaining notes are on the crystal's structure and ground state.", "Its volume ends 5% larger than in the measured structure from which it began, which is beyond the usual error.", "In its magnetic order, a distortion strains the crystal by up to 2.2%, which is averaged out in the structure that is given."]}, "run_times": {"this_property": ["r²SCAN relaxation in a fixed cell, 6 runs (10 atoms, 420 k-points, spin-polarised): from 12 s (1 step) to 22 s (3 steps) on 16 vCPUs (AMD EPYC), summing to 1.7 min."]}}